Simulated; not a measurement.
{"fragment": "SiH3SiHSiH3", "formula": "Si3H7", "covered_by": "acac*, 4 in the cell, or 2.6 a nm²", "abbreviations": {"acac": "acetylacetonate, C5H7O2"}, "face": "CoSi(100)", "about": "Part of a network of reactions for the thermal atomic layer deposition of CoSi on itself. The slab was cut from the crystal at rev-vdW-DF2's lattice (a = 4.419 Å), and is 7.5 Å thick, with its lowest 50% of atoms held and Co and Si outermost. In rev-vdW-DF2 it had the lowest surface energy, by only 1 to 3%, of 29 endings of 6 low-index faces that aren't polar, each in its smallest cell, at chemical potentials midway between those of the film's equilibria with its two neighbouring solids. In rev-vdW-DF2's tests of this slab with Cl, CO and an adatom, a finer k-mesh than the energies' moved an energy of adsorption by up to 0.008 eV (0.5%), a wider cell (where the site was the same) by 0.005 eV (0.3%), and more held layers by 0.01 eV (0.7%), where the percentages are of those energies' mean size. The clean slab has no moment in rev-vdW-DF2, but r²SCAN+rVV10 has a magnetic state that is 20 meV an atom lower, which isn't used.", "method": "Plane-wave PAW DFT in our DFT code. rev-vdW-DF2 made the structures and vibrations, from starts that learned potentials proposed, and r²SCAN+rVV10, optB88-vdW and RPBE are single points on those structures. optB88-vdW is close kin to rev-vdW-DF2, so their agreement shows little. RPBE has no dispersion, so it binds large fragments too weakly, to the slab and to each other. A star marks what is adsorbed. Energies are electronic, with no zero-point energy unless they say so. PET-MAD ran with D3 dispersion. The slab is Co64Si64, with its lowest 64 atoms held, in a cell of 1.56 nm² by 25 Å, with a dipole correction. Its k-mesh is 2×2 shifted for structures and 2×2 shifted for energies, which are extrapolated from a Gaussian smearing of 0.2 eV. Each energy had a search for lower electronic states. rev-vdW-DF2's also tested for a magnet, and the other methods have spin only where it found one. In a bond or a structure the slab's atoms are marked (s) and the layer's (l), and z is from the slab's highest atom under the layer alone. Atoms count as bonded within 1.22 times the sum of their covalent radii plus 0.1 Å, and hollows of different stacking aren't told apart. Wavenumbers are with the slab held still, so by the reduced mass the stretch of a bond to one of its atoms is too low, by up to about half where that atom is much the lighter. The layer is held still too, so the stretch of a heavy atom's bond to one of its light atoms can be several times too low. The layer's copies are spectators, and whatever the equation names is added to them. Every structure has that same count, which stay whole on the slab but are arranged anew, and its energy is taken against the layer alone, as its own search arranged it, which needn't be the lowest way. What is added can squeeze the spectators into the rest of a small cell, which can cost more than on a wide face at this coverage. Only a metal atom that is added, bare or in a complex, may bond to spectators, and not if one of its ligands is their like. Any other bond to one counts as another species, and so as another step. Whether such a layer would form, or last at a process's temperature, isn't tested here.", "the_layer_alone_in_rev-vdW-DF2": {"copies_by_their_bonds": {"C to 1 Co (×3); O to 1 Si (×2)": 1, "C to 1 Co (×2); O to 1 Si (×2)": 1, "C to 1 Co; C to 1 Co and 1 Si; O to 1 Si (×2)": 1, "O to 1 Co; O to 1 Si": 1}}, "known_errors": ["Against 9 binding energies of H, O and small molecules on Ru, Rh and Ir, derived from measurements, the mean absolute error was 0.33 eV (29% of the mean size) in rev-vdW-DF2, 0.49 (43%) in r²SCAN+rVV10, 0.33 (29%) in optB88-vdW and 0.29 (25%) in RPBE. In rev-vdW-DF2, all of them were too strong. RPBE's error is mostly that of NH₃ and two alkanes, which it binds too weakly or not at all. In rev-vdW-DF2, 7 differences between them of over 0.2 eV (0.61 on average) were 25% off, and 100% had the right sign. So rev-vdW-DF2 missed our pass mark (0.2 eV and 25%, with differences under 50% off and 85% right in sign). Trends between faces are barely tested. No measured case had a halogen, a precursor or a large ligand, or was on Mo or a compound.", "That check is of clean faces. Among spectators only two values were checked, water's binding among O on Ru and CO's barrier to burning among O on Rh (with 0.44 of a layer, against the measured 0.5), and the mean absolute error was 0.18 eV (20% of the mean size) in rev-vdW-DF2, 0.33 (37%) in r²SCAN+rVV10, 0.18 (21%) in optB88-vdW and 0.27 (30%) in RPBE. These are too few for a pass.", "A lower arrangement may exist. A fragment that is no step's reactant has seldom had such a start.", "Of 161 random states and tops on covered faces, a search twice as long from another seed found one lower by over 0.1 eV for 29 (18%), by 1.12 eV at most, and only a higher one for 25. It found one for 1 of the 2 that had none.", "In 14 random cases with no spin in the narrower cells, VASP's r²SCAN+rVV10 gave the saddles' heights over their two ends within 0.008 eV of this program's on average (1.0% of their mean size), and 0.04 eV at worst."], "search": "The learned potential PET-MAD relaxed 72 starts, and then 32 changes to the lowest. Some were set aside, as it bonded to a spectator (6 starts); it broke up (4 starts); a spectator broke up (2 starts); two spectators came within bonding distance (1 start). Another learned potential relaxed the lowest again. DFT relaxed 4 of the proposed structures.", "reaction": "3 SiH4(g) → SiH3SiHSiH3* + 2.5 H2(g)", "its_energy_eV": {"covered": {"rev-vdW-DF2": -1.29, "r²SCAN+rVV10": -1.54, "optB88-vdW": -1.02, "RPBE": -0.16, "range": "1.38 eV, 138% of their mean size (0.52 eV without RPBE)", "signs": "agree"}, "clean": {"rev-vdW-DF2": -3.5, "r²SCAN+rVV10": -3.95, "optB88-vdW": -3.07, "RPBE": -2.16}}, "rise_from_the_clean_face_eV": {"rev-vdW-DF2": 2.21, "r²SCAN+rVV10": 2.41, "optB88-vdW": 2.05, "RPBE": 2.0, "range": "0.41 eV, 19% of their mean size (0.36 eV without RPBE)", "signs": "agree"}, "in_rev-vdW-DF2": {"bonded": "Si to 1 Co; H to 1 Co (×3); Si to 2 Co and 3 Si; Si to 1 Co and 1 Si", "bonded_on_the_clean_face": "Si to 1 Co and 1 Si; H to 1 Co (×3); Si to 2 Co and 3 Si; Si to 1 Co", "bonds_to_the_slab_Å": {"Si1–Co(s)": [2.35], "H3–Co(s)": [1.53], "Si5–Co(s)": [2.28, 2.41], "Si5–Si(s)": [2.68, 2.84, 2.9], "H6–Co(s)": [1.6], "Si7–Co(s)": [2.35], "Si7–Si(s)": [2.73], "H10–Co(s)": [1.57]}, "own_bonds_Å": {"Si1–H2": 1.49, "Si1–H3": 1.74, "Si1–H4": 1.51, "Si1–Si5": 2.33, "Si5–H6": 1.71, "Si5–Si7": 2.41, "Si7–H8": 1.5, "Si7–H9": 1.51, "Si7–H10": 1.72}, "bader_charge_e": -0.04, "bader_charges_e": {"Si1": 1.72, "Si5": 0.4, "Si7": 1.69}, "work_function_eV": {"the_layer_alone": 3.63, "with_it": 3.82}, "wavenumbers_cm-1": "116 148 165 206 225 230 241 374 381 403 439 452 480 487 656 678 683 697 900 934 996 1015 1097 1563 1658 1824 2062 2068 2077 2145", "to_the_nearest_spectators_Å": ["H10–H(l) 2.01", "H6–H(l) 2.30", "H6–O(l) 2.47"], "structure_Å": "Si1 0.00 0.00 2.02; H2 -0.62 -0.82 3.10; H3 -1.45 0.68 1.35; H4 0.41 1.30 2.65; Si5 2.00 -0.91 1.25; H6 2.07 -2.61 1.45; Si7 4.02 0.18 1.97; H8 4.53 -0.50 3.22; H9 3.55 1.50 2.51; H10 5.54 0.70 1.35; Co(s) -1.07 0.22 -0.06; Co(s) 1.42 -0.28 -1.00; Si(s) 3.59 -1.27 -0.88; Si(s) -0.21 -1.91 -0.23; Si(s) 2.99 1.34 -0.27; Co(s) 1.97 -2.72 -0.14; Co(s) 5.12 0.29 -0.11; H(l) 7.51 0.69 1.72; H(l) 0.32 -3.64 2.53; O(l) 2.70 -4.97 1.78"}, "notes": ["Some of the clean face's values are from a cell of another width."], "run_times": ["a search for a fragment's layers with the learned potential PET-MAD (268 atoms): 9,609 s on 16 vCPUs (AMD EPYC).", "anneals by molecular dynamics, and relaxations with a learned potential, and not DFT (184 atoms): 136 s on one shared H100.", "relaxations with a learned potential, and not DFT, 2 runs (184 to 194 atoms): 2 s each on one shared H100.", "rev-vdW-DF2 relaxation of a slab in our DFT code, 8 runs (184 to 194 atoms): 421 to 1,653 s each on 16 vCPUs (AMD EPYC, Intel Xeon).", "rev-vdW-DF2 single point on a slab in our DFT code, with a search for lower electronic states, 4 runs (184 to 194 atoms): 63 to 3,151 s each on 16 vCPUs (AMD EPYC, Intel Xeon).", "a search for a fragment's poses with the learned potential PET-MAD (138 atoms): 838 s on 16 vCPUs (AMD EPYC).", "a search for a fragment's poses among spectators with the learned potential PET-MAD (194 atoms): 1,904 s on 16 vCPUs (AMD EPYC).", "r²SCAN+rVV10 single point on a slab in our DFT code, with a search for lower electronic states, 2 runs (184 to 194 atoms): 225 to 232 s each on 16 vCPUs (AMD EPYC).", "optB88-vdW single point on a slab in our DFT code, with a search for lower electronic states, 2 runs (184 to 194 atoms): 78 to 165 s each on 16 vCPUs (AMD EPYC, Intel Xeon).", "RPBE single point on a slab in our DFT code, with a search for lower electronic states, 2 runs (184 to 194 atoms): 64 to 103 s each on 16 vCPUs (Intel Xeon).", "rev-vdW-DF2 force constants of an adsorbate by finite differences in our DFT code, 2 runs (194 atoms): 1,039 to 1,067 s each on 16 vCPUs (AMD EPYC, Intel Xeon)."]}